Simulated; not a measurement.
{"formula": "PbMoO4", "space_group": "I4_1/a", "property": "the elastic constants, and the bulk, shear and Young's moduli, in a hybrid", "method": {"name": "small strains in a hybrid, starting from the crystal as relaxed in PBE0", "program": "dft", "run_in": "PBE0", "as_run": ["The DFT code strained the relaxed crystal in PBE0. Its stresses are corrected for a coarse k-mesh by runs of r²SCAN."], "in_general": "The crystal is strained slightly along each independent direction, in the hybrid that relaxed it and its own magnetic order. Each cell's atoms are relaxed on a coarse k-mesh, and r²SCAN's change of stress on a fine one corrects for that, except in a magnetic or correlated insulator, or where a strain nearly closes r²SCAN's gap. The moduli are Hill's means at 0 K. The DFT code relaxes the crystal and each strained cell's atoms, and gives the stresses. Our own scripts combine them and fit the constants."}, "notes": ["The DFT code strained the relaxed crystal in PBE0. Its stresses are corrected for a coarse k-mesh by runs of r²SCAN."], "values": {"bulk_modulus_in_GPa": 71, "shear_modulus_in_GPa": 24, "Young's_modulus_in_GPa": 64}, "structure": {"origin_choice": 2, "cell": {"a": 5.466, "c": 12.157}, "sites": [["Pb", "4a", 0, 0.25, 0.125], ["Mo", "4b", 0, 0.25, 0.625], ["O", "16f", 0.134, 0.0169, 0.705]], "relaxed_in": "PBE0", "starting_structure": "a measured one from the Crystallography Open Database"}, "notes_on_the_results": {"notes": ["Elastic constants in GPa (atoms relaxed under strains of about 1%, x along a and y in the plane of a and b): C₁₁ = 105, C₁₂ = 66.3, C₁₃ = 51.6, C₃₃ = 94.0, C₄₄ = 25.1, C₆₆ = 34.2, C₁₆ = −13.5.", "A polycrystal, by Hill's mean: bulk modulus 71.0 GPa, shear modulus 23.8 GPa, Young's modulus 64.3 GPa, Poisson's ratio 0.35.", "Held at the hybrid's lattice and not its own, and with its atoms relaxed, r²SCAN gives a bulk modulus of 71.7 GPa and a shear modulus of 24.9 GPa."]}, "run_times": {"this_calculation": ["r²SCAN relaxation in a fixed cell for the elastic constants, 5 runs (12 atoms, 128 k-points): from 18 s (5 steps) to 2.2 min (8 steps) on 16 vCPUs, summing to 4.3 min.", "PBE0 relaxation in a fixed cell for the elastic constants, 4 runs (12 atoms, 16 k-points): from 67 s (4 steps) to 2.8 min (7 steps) on 16 vCPUs, summing to 7.2 min.", "r²SCAN single point for the elastic constants, 8 runs (12 atoms): from 4 s (16 k-points) to 19 s (128 k-points) on 4 vCPUs (Intel Xeon), summing to 90 s.", "Together these used 3.2 vCPU-hours."]}}